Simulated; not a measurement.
{"property": "hyperfine couplings of a paramagnetic defect, as ESR and ENDOR would see them", "host": "Hf₀.₅Zr₀.₅O₂ in hafnia's polar orthorhombic form, with Hf and Zr in alternate (001) planes", "formula": "HfZrO4", "defect": "La on a site of Zr next to La on a site of Zr", "symbol": "La_Zr–La_Zr", "charge": -1, "spin_S": "1/2", "method": "Every coupling is calculated by DFT, and not measured, in the plane-wave PAW program VASP 6.6.1 (a patched build), with the tensors as in Szász, Hornos, Marsman and Gali (Phys. Rev. B 88, 075202). Each is under its method's name: the screened hybrid HSE06; DD-PBE0, an unscreened hybrid with a share of 1/ε∞ = 0.205 of exact exchange (with ε∞ from r²SCAN in our DFT code); the meta-GGA r²SCAN; or the GGA PBEsol. With less exact exchange a trapped carrier tends to spread further. The cell has 144 sites, on r²SCAN's lattice from our DFT code, with the Γ point alone, a cutoff of 400 eV and the PAW files Hf_sv, La_GW, O and Zr_sv_GW. The starting structure and the spin came from an earlier search over sites, shapes and spins, in r²SCAN and HSE06 in our DFT code. HSE06 relaxed it at that spin, aiming at forces under 0.05 eV/Å. Each method was then made self-consistent at that one structure and spin, from HSE06's orbitals. The contact term includes VASP's perturbative term for the core's polarisation at O, which VASP finds with a GGA's potential in every method. It leaves out the frozen core's polarisation at Hf, La and Zr. No quadrupole coupling is given for La and Hf, as the field gradient there depends too much on the PAW file or on spin–orbit coupling. The calculation is scalar-relativistic, with no spin–orbit coupling, and so has no g shift and no orbital term. It has no vibrations either. Nuclear spins, moments and abundances are from EasySpin's table, after Stone (IAEA INDC(NDS)-0658 and 0650).", "lab_check": "For nuclei other than transition-metal guests' own, the method passed its check against 73 measured couplings of 45 centres: HSE06's median error in a coupling's size was 7%, with 65 within 30%. DD-PBE0's was 7%, r²SCAN's 10% and PBEsol's 19%. HSE06's median error in 16 measured quadrupole couplings' sizes was 8%, and 58 of 71 centres had the point group of their source's model. Signs weren't checked, and many of the measured values were read from abstracts or from others' tables. Another 8 measured centres have no finished calculation.", "known_error": "In tests in HSE06 on a few centres, the largest coupling of the atom with the most spin changed by up to 7% in a cell twice as large (5 centres, in SiC, AlN, Si₃N₄ and HfO₂), by up to 3% with a higher cutoff and finer grids (9 centres), and by under 1% when relaxed further (10). In the first two of those tests, weaker couplings changed by up to 11% and 6%. All of those were at the Γ point. For five more centres in smaller cells of InGaZnO₄, In₂O₃ and ZnO, three of them at a mean-value point, the higher cutoff and finer grids changed none by over 4%. In narrower gaps the spin reaches further, and the errors are larger: for Se⁺ in Si, in PBEsol, 512 sites on a mesh changed the nearest Si's coupling by about 20%, and a weaker one by over a factor of two. Each PAW file was tested on a few small radicals or free ions, against all-electron X2C in PySCF in the same functional, with the coupling's operator by our own code. Each isotope below has VASP's error in a for the worst test with s-like spin, and for the worst with pure p or d spin, whose a comes from polarisation alone, where there was such a test. Those errors are percentages of the all-electron HSE06 value, and a positive one lies on the side away from zero. With p or d spin, much of r²SCAN's and PBEsol's difference from HSE06 in a is this error in the core's treatment, so b and the atoms' spins compare the functionals more fairly. The field gradients weren't tested in that way. Quadrupole couplings of B, Zn, Ga, Ge and In may be somewhat off. Searching 61 defects again, with three times the random moves, found a lower state at 7 of their 183 stable charges (4%).", "definitions": "Couplings are for H = S·A·I, with the state's whole spin S, and include the sign of the isotope's magnetic moment. The isotropic part a is the contact term. The axial part b is half of the dipolar principal value of largest size, so an axial tensor has a + 2b along its axis and a − b across it. At g = 2, 28.0 MHz splits a line by 1 mT. Vzz is the electric field gradient's principal value of largest size, and η is |Vxx − Vyy|/|Vzz|. In the methods other than HSE06, b and Vzz are from the principal values whose axes lie nearest to HSE06's. An atom's spin is the net spin, in electrons, of all the space that is nearer to it than to any other atom, so a vacancy's is shared among its neighbours. The parts by angular momentum are those within its PAW sphere, which misses much of a diffuse orbital and can take in some of a neighbour's. Places are in Å from the defect's middle. They and the axes are in the Cartesian frame of the primitive cell below. A small v is a vacancy.", "notes": ["In the search this charge was never the lowest, at any Fermi level in the gap, so it would be seen only out of equilibrium, as after light or irradiation.", "A small a of Zr is rough, and wasn't used in finding the point group. The couplings were calculated with VASP's fine grid doubled. "], "structure_in_HSE06": {"in_words": "One La lies on a 7-fold site of Zr, with 8 O at 2.23 to 2.97 Å. One La lies on a 7-fold site of Zr, with 8 O at 2.30 to 2.85 Å. Those two atoms are 3.72 Å apart.", "atoms_as_element_x_y_z_spin": ["La -1.33 -1.30 0.00 0.00", "La 1.33 1.30 0.00 0.03", "O -0.54 -3.20 -0.86 0.00", "O 2.72 0.01 1.30 0.00", "O 0.04 -0.12 1.42 0.02", "O 2.09 3.30 -0.85 0.52", "O 0.18 -0.17 -1.48 0.00", "O 0.51 2.27 2.03 0.00", "O -0.68 2.24 -0.89 0.00", "O -3.33 -2.31 -0.88 0.00", "O -2.09 -2.31 2.05 0.00", "O -2.61 0.25 -1.39 0.00", "O -2.77 0.17 1.34 0.00", "O 2.90 0.01 -1.40 0.00", "O 3.16 2.72 1.67 0.00", "O 0.54 -2.86 1.70 0.01", "O 2.77 5.19 -1.29 0.40"]}, "spin_on_all_atoms_by_element": {"HSE06": {"Hf": -0.01, "La": 0.03, "O": 0.99, "Zr": -0.02}, "DD-PBE0": {"Hf": 0.0, "La": 0.03, "O": 0.99, "Zr": -0.02}, "r²SCAN": {"Hf": 0.0, "La": 0.04, "O": 0.99, "Zr": -0.02}, "PBEsol": {"Hf": 0.0, "La": 0.04, "O": 0.97, "Zr": -0.01}}, "isotopes": {"¹³⁹La": {"I": "7/2", "γ/2π_MHz/T": 6.061, "Q_barn": 0.2, "natural_abundance_percent": 99.91, "tests_on_radicals": {"with pure d spin": "none", "with s-like spin": {"all_electron_a_in_HSE06_MHz": 2920, "VASP's_error_percent": {"HSE06": -8, "r²SCAN": -11, "PBEsol": -17}}, "VASP's_error_in_b_in_HSE06_percent": -2}}, "¹⁷O": {"I": "5/2", "γ/2π_MHz/T": -5.774, "Q_barn": -0.0256, "natural_abundance_percent": 0.038, "tests_on_radicals": {"with s-like spin": {"all_electron_a_in_HSE06_MHz": -275, "VASP's_error_percent": {"HSE06": 3, "r²SCAN": 15, "PBEsol": 6}}, "with pure p spin": {"all_electron_a_in_HSE06_MHz": -58.8, "VASP's_error_percent": {"HSE06": 5, "r²SCAN": 69, "PBEsol": 19}}, "VASP's_error_in_b_in_HSE06_percent": 2}}, "¹⁷⁷Hf": {"I": "7/2", "γ/2π_MHz/T": 1.728, "Q_barn": 3.37, "natural_abundance_percent": 18.6, "tests_on_radicals": {"with pure d spin": "none", "with s-like spin": {"all_electron_a_in_HSE06_MHz": 511, "VASP's_error_percent": {"HSE06": 10, "r²SCAN": 10, "PBEsol": 12}}, "VASP's_error_in_b_in_HSE06_percent": -7}}, "⁹¹Zr": {"I": "5/2", "γ/2π_MHz/T": -3.975, "Q_barn": -0.176, "natural_abundance_percent": 11.22, "tests_on_radicals": {"with pure d spin": {"all_electron_a_in_HSE06_MHz": 241, "VASP's_error_percent": {"HSE06": 16, "r²SCAN": 58}}, "with s-like spin": {"all_electron_a_in_HSE06_MHz": -255, "VASP's_error_percent": {"HSE06": -12, "r²SCAN": -9, "PBEsol": -10}}, "VASP's_error_in_b_in_HSE06_percent": 0}}}, "about_the_shells": "No symmetry was imposed on the runs. The approximate point group has those of the crystal's operations that keep the nearby atoms within 0.07 Å (0.2 Å in a flexible network, if its bonds match), and the main spins and their couplings within 15%, in HSE06 or on a mesh if one was run. Spins and tensors are averaged over it, since the supercell and its k-point often have less symmetry than the defect. Where they split like nuclei by more than that, the group found is too low. A shell is the nuclei of one element that lie about as far from the defect's middle and whose principal values match within about 5% of the largest, by symmetry or by chance. Its values are their mean, and its place, neighbours and axis are those of one of them. Only the defect's own atoms, those with the most spin and the most strongly coupled are given, and none that lies nearly as close to the defect's image in the next cell. The values are for one frozen structure, whose spin can be gathered on fewer atoms than ESR finds. A real centre that hops or tunnels between like distortions shows their average, and one on another of the host's sites may differ.", "approximate_point_group": "C1", "shells": [{"nucleus": "¹³⁹La", "count": 1, "role": "the defect's own", "place_Å": "1.33 1.30 0.00", "from_the_nearest_atom_with_the_most_spin_Å": 2.3, "neighbours": "8 O at 2.30 to 2.85 Å", "spin_on_each_atom": {"HSE06": 0.032, "DD-PBE0": 0.033, "r²SCAN": 0.035, "PBEsol": 0.037}, "spin_in_its_sphere_in_HSE06": {"s": 0.004, "p": 0.02, "d": 0.006, "f": 0.005}, "isotropic_a_MHz": {"HSE06": 109, "DD-PBE0": 102, "r²SCAN": 118, "PBEsol": 59.8}, "axial_b_MHz": {"HSE06": 52.6, "DD-PBE0": 53.3, "r²SCAN": 56.2, "PBEsol": 58.3}, "principal_values_in_HSE06_MHz": [214, 56.5, 55.9], "axis_of_b_in_HSE06": "0.31 0.84 -0.45"}, {"nucleus": "¹³⁹La", "count": 1, "role": "the defect's own", "place_Å": "-1.33 -1.30 0.00", "from_the_nearest_atom_with_the_most_spin_Å": 5.79, "neighbours": "8 O at 2.23 to 2.97 Å", "spin_on_each_atom": {"HSE06": 0.0, "DD-PBE0": 0.0, "r²SCAN": 0.0, "PBEsol": 0.0}, "isotropic_a_MHz": {"HSE06": -0.44, "DD-PBE0": -0.44, "r²SCAN": -0.65, "PBEsol": -0.86}, "axial_b_MHz": {"HSE06": 0.11, "DD-PBE0": 0.13, "r²SCAN": 0.25, "PBEsol": 0.51}, "principal_values_in_HSE06_MHz": [-0.57, -0.54, -0.21], "axis_of_b_in_HSE06": "0.68 0.47 -0.56"}, {"nucleus": "¹⁷O", "count": 1, "role": "the one with the most spin in HSE06", "place_Å": "2.09 3.30 -0.85", "neighbours": "1 O at 2.06 Å, 1 Hf at 2.08 Å, 1 Zr at 2.12 Å and 1 La at 2.30 Å", "spin_on_each_atom": {"HSE06": 0.521, "DD-PBE0": 0.511, "r²SCAN": 0.486, "PBEsol": 0.434}, "spin_in_its_sphere_in_HSE06": {"s": 0.011, "p": 0.454}, "isotropic_a_MHz": {"HSE06": -61.8, "DD-PBE0": -56.8, "r²SCAN": -83.8, "PBEsol": -39.4}, "core's_part_of_a_in_HSE06_MHz": 74.1, "axial_b_MHz": {"HSE06": -86.2, "DD-PBE0": -84.6, "r²SCAN": -80.9, "PBEsol": -69.8}, "principal_values_in_HSE06_MHz": [-234, 24.9, 24.1], "axis_of_b_in_HSE06": "0.24 0.95 -0.18", "quadrupole_coupling_eQVzz/h_MHz": {"HSE06": -8.78, "DD-PBE0": -8.55, "r²SCAN": -7.87, "PBEsol": -6.6}, "η_in_HSE06": 0.42}, {"nucleus": "¹⁷O", "count": 1, "place_Å": "2.77 5.19 -1.29", "from_the_nearest_atom_with_the_most_spin_Å": 2.06, "neighbours": "1 O at 2.06 Å, 2 Hf at 2.17 to 2.36 Å and 2 Zr at 2.23 to 2.27 Å", "spin_on_each_atom": {"HSE06": 0.404, "DD-PBE0": 0.402, "r²SCAN": 0.385, "PBEsol": 0.36}, "spin_in_its_sphere_in_HSE06": {"s": 0.012, "p": 0.348}, "isotropic_a_MHz": {"HSE06": -77.7, "DD-PBE0": -72.8, "r²SCAN": -91.3, "PBEsol": -53.1}, "core's_part_of_a_in_HSE06_MHz": 56.7, "axial_b_MHz": {"HSE06": -66.1, "DD-PBE0": -65.6, "r²SCAN": -63.0, "PBEsol": -56.9}, "principal_values_in_HSE06_MHz": [-210, -11.9, -11.3], "axis_of_b_in_HSE06": "0.36 0.93 -0.11", "quadrupole_coupling_eQVzz/h_MHz": {"HSE06": -6.35, "DD-PBE0": -6.29, "r²SCAN": -5.87, "PBEsol": -5.21}, "η_in_HSE06": 0.22}, {"nucleus": "¹⁷⁷Hf", "count": 1, "place_Å": "1.47 3.88 -2.75", "from_the_nearest_atom_with_the_most_spin_Å": 2.08, "neighbours": "7 O at 2.00 to 2.36 Å", "spin_on_each_atom": {"HSE06": -0.011, "DD-PBE0": -0.011, "r²SCAN": -0.01, "PBEsol": -0.007}, "spin_in_its_sphere_in_HSE06": {"s": -0.001, "p": -0.001, "d": -0.011}, "isotropic_a_MHz": {"HSE06": -23.2, "DD-PBE0": -21.8, "r²SCAN": -19.8, "PBEsol": -15.6}, "axial_b_MHz": {"HSE06": -0.97, "DD-PBE0": -0.92, "r²SCAN": -0.82, "PBEsol": -0.67}, "principal_values_in_HSE06_MHz": [-25.2, -22.5, -22.0], "axis_of_b_in_HSE06": "0.72 0.37 0.59"}, {"nucleus": "¹⁷⁷Hf", "count": 1, "place_Å": "4.21 6.17 -2.58", "from_the_nearest_atom_with_the_most_spin_Å": 3.97, "neighbours": "7 O at 1.98 to 2.30 Å", "spin_on_each_atom": {"HSE06": 0.007, "DD-PBE0": 0.007, "r²SCAN": 0.006, "PBEsol": 0.007}, "spin_in_its_sphere_in_HSE06": {"p": 0.002, "d": 0.003}, "isotropic_a_MHz": {"HSE06": 14.9, "DD-PBE0": 14.5, "r²SCAN": 12.1, "PBEsol": 8.85}, "axial_b_MHz": {"HSE06": 4.92, "DD-PBE0": 5.0, "r²SCAN": 4.95, "PBEsol": 5.19}, "principal_values_in_HSE06_MHz": [24.7, 10.1, 9.82], "axis_of_b_in_HSE06": "0.76 0.27 -0.59"}, {"nucleus": "⁹¹Zr", "count": 1, "place_Å": "3.95 3.83 0.02", "from_the_nearest_atom_with_the_most_spin_Å": 2.12, "neighbours": "7 O at 2.02 to 2.28 Å", "spin_on_each_atom": {"HSE06": -0.013, "DD-PBE0": -0.013, "r²SCAN": -0.012, "PBEsol": -0.009}, "spin_in_its_sphere_in_HSE06": {"s": -0.003, "d": -0.01}, "isotropic_a_MHz": {"HSE06": 15.7, "DD-PBE0": 14.8, "r²SCAN": 12.5, "PBEsol": 10.8}, "axial_b_MHz": {"HSE06": -0.7, "DD-PBE0": -0.71, "r²SCAN": -0.71, "PBEsol": -0.79}, "principal_values_in_HSE06_MHz": [16.9, 15.8, 14.3], "quadrupole_coupling_eQVzz/h_MHz": {"HSE06": 39.7, "DD-PBE0": 39.8, "r²SCAN": 39.5, "PBEsol": 40.2}, "η_in_HSE06": 0.77}, {"nucleus": "¹⁷O", "count": 1, "place_Å": "0.04 -0.12 1.42", "from_the_nearest_atom_with_the_most_spin_Å": 4.59, "neighbours": "2 Hf at 2.08 to 2.13 Å and 2 La at 2.30 to 2.39 Å", "spin_on_each_atom": {"HSE06": 0.018, "DD-PBE0": 0.019, "r²SCAN": 0.027, "PBEsol": 0.033}, "spin_in_its_sphere_in_HSE06": {"s": 0.001, "p": 0.016}, "isotropic_a_MHz": {"HSE06": -4.68, "DD-PBE0": -4.53, "r²SCAN": -6.17, "PBEsol": -3.81}, "core's_part_of_a_in_HSE06_MHz": 2.6, "axial_b_MHz": {"HSE06": -3.14, "DD-PBE0": -3.35, "r²SCAN": -4.51, "PBEsol": -5.31}, "principal_values_in_HSE06_MHz": [-11.0, -1.56, -1.53], "axis_of_b_in_HSE06": "-0.49 -0.56 0.67", "quadrupole_coupling_eQVzz/h_MHz": {"HSE06": -2.01, "DD-PBE0": -1.96, "r²SCAN": -1.88, "PBEsol": -1.65}, "η_in_HSE06": 0.76}], "agreement_between_methods": {"about": "Each is against HSE06. The overlap is 1 − Σ|s − s′|/Σ(|s| + |s′|) over all atoms, and is 1 where their spins are the same. The counts and the mean are over the shells above that have a principal value of 5 MHz or more in HSE06, and the mean is of the changes' sizes, in the principal value whose axis lies nearest to that of HSE06's largest. DD-PBE0 has nearly HSE06's share of exact exchange in this host, so their agreement is little test.", "DD-PBE0": {"overlap_of_the_atoms'_spins": 0.99, "shells_with_the_same_sign_of_a": "7 of 7", "same_strongest_shell": true, "mean_change_in_the_largest_principal_value_percent": 3}, "r²SCAN": {"overlap_of_the_atoms'_spins": 0.95, "shells_with_the_same_sign_of_a": "7 of 7", "same_strongest_shell": true, "mean_change_in_the_largest_principal_value_percent": 14}, "PBEsol": {"overlap_of_the_atoms'_spins": 0.88, "shells_with_the_same_sign_of_a": "7 of 7", "same_strongest_shell": true, "mean_change_in_the_largest_principal_value_percent": 25}}, "host_crystal": {"space_group": "Pc", "primitive_cell_Å": ["0.0000 5.0511 0.0000", "-0.0077 0.0000 5.0781", "5.2654 0.0000 -0.0080"], "supercell_matrix": [[-2, 1, -1], [1, -2, -1], [-1, -2, 1]], "nearest_image_Å": 12.5}, "run_times": ["a rough start in PBEsol or PBEsol+U, an HSE06 relaxation, and the couplings in HSE06 and then in the three other methods, in VASP (144 atoms): 12,775 s on 16 vCPUs (AMD EPYC)."]}